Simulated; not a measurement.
{"formula": "CsTaI6", "space_group": "C2/c", "property": "dielectric response", "method": {"name": "r²SCAN perturbation theory for the field, and r²SCAN+rVV10 finite displacements for the vibrations, at 0 K", "program": "dft", "known_error": "In our tests against measurements, in r²SCAN, electronic permittivities over 5, in transition metals' compounds, were typically 16% too high (12 crystals), and static ones under 20 in those compounds were 13% off (10, mostly measured at room temperature)."}, "notes": ["In our tests on crystals that have gaps under 1.5 eV and no Pb or Bi, the electronic permittivity was up to 40% off.", "The indices and the reflectance, at normal incidence, hold well below the gap and above the vibrations, and the polarisability is by Clausius and Mossotti's relation. A single permittivity is a mean over directions, and the single index and the reflectance follow from the mean electronic permittivity. The principal indices are listed lowest first, and the birefringence is their spread.", "Tensors have x along a and y in the plane of a and b, and a Born tensor is that of the atom at its site's listed position, with a row for each direction of the field. An element's sites are numbered in the structure's order.", "The listed frequencies are harmonic, at Γ and transverse, with each degenerate set given once. Stability away from Γ wasn't calculated.", "The values leave out spin–orbit coupling.", "The remaining notes are on the crystal's structure and ground state.", "The gap of a halide in r²SCAN+rVV10 is typically 25 to 35% too narrow, by our tests.", "With spin–orbit coupling a gap in r²SCAN+rVV10 is usually too narrow, so it needn't be nearer the real one than the gap without."], "caution": "Some of these results are doubtful; see the notes after them.", "structure": {"cell": {"a": 13.571, "b": 7.075, "c": 13.753, "beta": 101.44}, "sites": [["Cs", "4e", 0, 0.0854, 0.25], ["Ta", "4c", 0.25, 0.25, 0], ["I", "8f", 0.0739, 0.4038, 0.8946], ["I", "8f", 0.147, 0.0693, 0.5346], ["I", "8f", 0.2124, 0.4121, 0.1712]], "relaxed_in": "r²SCAN+rVV10", "starting_structure": "a calculated one from the Materials Project"}, "values": {"static_permittivity": 12.2, "electronic_permittivity": 6.12, "ionic_permittivity": 6.04, "refractive_index": 2.47, "principal_refractive_indices": [2.38, 2.485, 2.555], "birefringence": 0.175, "reflectance_below_the_gap": 0.18, "electronic_polarisability_Å3_per_formula_unit": 48.7, "static_permittivity_tensor": [[13.8, 0, 0.9], [0, 11.4, 0], [0.9, 0, 11.3]], "electronic_permittivity_tensor": [[6.52, 0, -0.08], [0, 6.18, 0], [-0.08, 0, 5.67]], "born_charges_e": [{"site": "Cs", "mean": 1.45, "tensor": [[1.53, 0, 0.17], [0, 1.25, 0], [0.03, 0, 1.58]]}, {"site": "Ta", "mean": 7.22, "tensor": [[7.61, 0.17, 0.06], [0.28, 7.47, 0.1], [-0.12, 0.07, 6.58]]}, {"site": "I1", "mean": -1.51, "tensor": [[-2.1, 0.66, -1.11], [0.69, -1.22, 0.53], [-0.84, 0.43, -1.21]]}, {"site": "I2", "mean": -1.42, "tensor": [[-1.38, 1.16, 0.24], [1.28, -2.12, -0.29], [0.28, -0.27, -0.76]]}, {"site": "I3", "mean": -1.41, "tensor": [[-1.09, 0.29, 0.76], [0.27, -1.02, -0.88], [0.6, -0.68, -2.11]]}], "infrared_active_frequencies_cm-1": [21, 23, 39, 40, 44, 45, 49, 51, 54, 57, 62, 63, 80, 81, 84, 85, 85, 87, 142, 147, 150, 151, 152, 178], "permittivity_that_each_adds": [0.02, 0.11, 0.01, 0.21, 0.06, 0.8, 0.04, 0.2, 0.02, 0.01, 0.0, 0.03, 0.6, 0.7, 0.02, 0.66, 0.02, 0.0, 0.86, 0.9, 0.27, 0.0, 0.48, 0.0], "other_optical_frequencies_cm-1": [28, 32, 42, 42, 46, 46, 48, 52, 53, 87, 88, 90, 90, 93, 94, 119, 123, 124, 125, 160, 162], "highest_polar_longitudinal_frequency_cm-1": 179}, "ground_state": {"method": "r²SCAN+rVV10", "program": "dft", "energy_above_hull_meV_per_atom": 0, "magnetic_order": "none"}, "notes_on_the_results": {"notes": ["The least direct gap is only 1.17 eV in r²SCAN+rVV10, whose gaps are usually too narrow, so the electronic permittivity and the figures that grow with it may be too large. In our tests r²SCAN's ε∞ was 7% above measurement in GaAs, but 29% in Cu₂O, whose band edge has d states.", "Of the 6.04 that the ions add to the mean permittivity, 0.90 comes from the vibration at 147 cm⁻¹ (kinetic energy 61% I and 39% Ta), 0.86 from that at 142 cm⁻¹ (61% I and 39% Ta) and 0.80 from that at 45 cm⁻¹ (59% Cs and 41% I). The lowest vibration that adds 0.1 or more is at 23 cm⁻¹ (74% I and 24% Ta), and adds 0.11. The polar vibrations' mean frequency, weighted by what each adds and taken over inverse squares, is 68 cm⁻¹.", "The lowest optical vibration's kinetic energy is 79% I and 19% Ta, and the highest one's 50% Ta and 50% I.", "The structure's symmetry forbids piezoelectricity."]}, "run_times": {"this_property": ["r²SCAN+rVV10 finite-difference Γ-point phonons with their ground state (16 atoms, 50 k-points): 8.8 min on 16 vCPUs (Intel Xeon).", "r²SCAN DFPT permittivity and Born charges with their ground state (16 atoms, 50 k-points, further k-points of its own for the field's response): 4.1 min on 4 vCPUs (AMD EPYC 9R45).", "Together these used 2.6 vCPU-hours."]}}